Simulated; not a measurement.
{"formula": "Pd2Ag2Au7", "space_group": "Immm", "property": "electric field gradients and quadrupole couplings", "method": {"name": "r²SCAN", "program": "our DFT code", "known_error": "These runs use's own PAW data, which differ from the ground state's."}, "notes": ["The gradients are for atoms at rest. Vzz is the tensor's principal value of largest size. A coupling is the size of eQVzz/h, for the isotope's tabulated quadrupole moment Q (Stone, IAEA, INDC(NDS)-0833, 2021). A site's number counts its element's sites in the structure's order.", "Spin–orbit coupling is left out, which can move the gradients at and beside Au. In our tests it moved some heavy elements' by next to nothing, and Bi's in Bi₂Se₃ by over half."], "caution": "Some of these results are doubtful; see the notes after them.", "structure": {"cell": {"a": 3.985, "b": 8.296, "c": 11.886}, "sites": [["Pd", "4g", 0, 0.2406, 0], ["Ag", "4i", 0, 0, 0.1732], ["Au", "2b", 0, 0.5, 0.5], ["Au", "4j", 0.5, 0, 0.3579], ["Au", "8l", 0, 0.2461, 0.3365]], "relaxed_in": "r²SCAN", "starting_structure": "a calculated one from the Alexandria database"}, "values": {"sites": {"Pd": {"Vzz_1e21_V_per_m2": 1.78, "asymmetry": 0.36, "isotope": "105Pd", "quadrupole_coupling_size_MHz": 28.5, "highest_NQR_line_MHz": 8.34}, "Ag": {"Vzz_1e21_V_per_m2": 1.75, "asymmetry": 0.08}, "Au1": {"Vzz_1e21_V_per_m2": 8.05, "asymmetry": 0.8, "Vzz_axis": "along c", "isotope": "197Au", "quadrupole_coupling_size_MHz": 106, "highest_NQR_line_MHz": 58.6}, "Au2": {"Vzz_1e21_V_per_m2": -9.85, "asymmetry": 0.15, "Vzz_axis": "along b", "isotope": "197Au", "quadrupole_coupling_size_MHz": 130, "highest_NQR_line_MHz": 65.4}, "Au3": {"Vzz_1e21_V_per_m2": 8.57, "asymmetry": 0.32, "Vzz_axis": "at 76° to its shortest bond (to Pd)", "isotope": "197Au", "quadrupole_coupling_size_MHz": 113, "highest_NQR_line_MHz": 57.6}}}, "ground_state": {"method": "r²SCAN", "program": "our DFT code", "energy_above_hull_meV_per_atom": 77, "magnetic_order": "none"}, "notes_on_the_results": {"notes": ["At Au1, a coarser mesh of k-points changes the gradient by 6%.", "At Au3, a coarser mesh of k-points changes the gradient by 6%.", "By Löwdin's projections in our DFT code, Au1's d orbitals hold 9.78 electrons, and dxy + dx²−y² − (dxz + dyz)/2 − dz² is 0.00, with z along the axis of Vzz; Au2's d orbitals hold 9.79 electrons, and dxy + dx²−y² − (dxz + dyz)/2 − dz² is +0.03, with z along the axis of Vzz; Au3's d orbitals hold 9.78 electrons, and dxy + dx²−y² − (dxz + dyz)/2 − dz² is −0.02, with z along the axis of Vzz. These counts move charge from anions to cations, so they compare only between sites with like neighbours, and to about 0.03 electron. A positive imbalance makes Vzz more positive, but uneven p orbitals, which aren't counted, often outweigh it.", "The gradient at Pd is what is left of large parts that cancel. In our repeats of gradients over 0.3 × 10²¹ V/m² that passed our other checks, our DFT code's and VASP's sizes differed by over a quarter at 3 of 36 sites of Pd.", "The gradient at Au1, Au2 and Au3 is less sure than the known error says. Those of linear gold(I) were 11 to 38% too small, and those of square-planar gold(III) up to 1.9 mm/s off, most of all where the measured one is near zero.", "At Pd and Ag, a coarser mesh of k-points may change the gradient by up to a quarter, or by 0.04 × 10²¹ V/m² where it is small."]}, "run_times": {"this_property": ["Our DFT code, r²SCAN single point with electric field gradients (11 atoms, 1,080 k-points): 2.8 min on 4 vCPUs (Intel Xeon).", "Our DFT code, r²SCAN single point with electric field gradients on a coarser k-mesh as a check (11 atoms, 432 k-points): 77 s on 4 vCPUs (Intel Xeon).", "Our DFT code, r²SCAN single point (11 atoms, 432 k-points): 78 s on 4 vCPUs (Intel Xeon).", "Together these used 21 vCPU-minutes."]}}